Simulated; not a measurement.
{"formula": "AgInGeO4", "space_group": "I-4", "property": "relaxed structure and formation energy", "method": {"name": "r²SCAN", "program": "dft", "known_error": "On oxides and halides in our tests, it missed measured formation enthalpies by 0.07 eV per atom and volumes by 1% on average. Its competing phases and elements may have used one too. Put on one zero, their energies agreed within 0.13 meV per atom in nine of ten, but about one magnetic run in fifty ended in another state."}, "notes": ["A learned potential took the relaxation's first steps, and DFT finished it. No distortion of lower symmetry was looked for, except any that an order of spins or orbitals brings, so the crystal may be unstable against one.", "The hull is built from a list of measured and predicted phases of these elements, in the same method. Most of those were relaxed by a learned potential and then loosely by DFT, which in a few left the potential's cell as it was.", "In our tests the cohesive energies of 22 transition metals missed by 0.4 eV per atom on average, and a compound carries its elements' errors in proportion.", "Our list of phases has no other structure of this formula, so none was compared.", "r²SCAN puts Cu's and Ag's filled d levels too high, so such a compound's gap is typically 0.8 to 1.5 eV too narrow, and can close."], "structure": {"cell": {"a": 5.43, "c": 7.789}, "sites": [["Ag", "2a", 0, 0, 0], ["In", "2b", 0, 0, 0.5], ["Ge", "2c", 0, 0.5, 0.25], ["O", "8g", 0.1662, 0.2851, 0.3718]], "relaxed_in": "r²SCAN", "before_relaxation": {"source": "a calculated one from the Alexandria database", "space_group": "I-4", "cell": {"a": 5.474, "c": 8.01}, "sites": [["Ag", "2a", 0, 0, 0], ["In", "2b", 0, 0, 0.5], ["Ge", "2c", 0, 0.5, 0.25], ["O", "8g", 0.1661, 0.2847, 0.3712]]}}, "values": {"formation_energy_eV_per_atom": -1.365, "energy_above_hull_meV_per_atom": 124, "cohesive_energy_eV_per_atom": 4.3, "band_gap_eV": 1.02, "gap_is_direct": false, "least_direct_gap_eV": 1.29, "density_g_per_cm3": 5.2, "volume_Å3_per_atom": 16.4, "magnetic_order": "none", "dimensions_of_bonding": 3, "is_polar": false, "nearest_neighbours_Å": {"Ge–O": 1.75, "In–O": 2.05, "Ag–O": 2.38}, "neighbours": {"Ag": "4 O at 2.38 Å [AgO₄, with angles of 100 and 130°]", "In": "4 O at 2.05 Å [InO₄ tetrahedron, angles 104 to 122°]", "Ge": "4 O at 1.75 Å [GeO₄ tetrahedron, angles 107 to 114°]", "O": "1 Ge at 1.75 Å, 1 In at 2.05 Å (Ge–O–In 123°) and 1 Ag at 2.38 Å"}, "shortest_distances_of_other_pairs_Å": {"Ag–Ge": 3.34, "In–Ge": 3.34, "Ag–In": 3.84}, "lowest_mixture_of_other_formulas": [{"formula": "AgInO2", "space_group": "P6_3/mmc", "share_of_atoms": 0.571, "formation_energy_eV_per_atom": -1.243, "structure_is_from": "the Materials Project"}, {"formula": "GeO2", "space_group": "P4_2/mnm", "share_of_atoms": 0.429, "formation_energy_eV_per_atom": -1.818, "structure_is_from": "the Materials Project"}], "energy_above_that_mixture_meV_per_atom": 124}, "notes_on_the_results": {"notes": ["Through its 4 O, Ag shares corners with 4 In and 4 Ge. Through its 4 O, In shares corners with 4 Ag and 4 Ge. Through its 4 O, Ge shares corners with 4 Ag and 4 In.", "The formation energy is relative to fcc Ag, tetragonal In, diamond Ge and O₂ molecules.", "No moments survive from a start with parallel spins.", "The band gap is indirect, from a point near k = (0.12, 0.65, 0) to Γ. The least direct gap lies at Γ. Here k is in the reciprocal axes of the conventional cell."]}, "run_times": {"relaxation_and_ground_state": ["The learned potential PET-MAD, first guess at the structure, which DFT may not use (7 atoms): 16 s on 4 vCPUs (AMD EPYC).", "r²SCAN single point, 2 runs (7 atoms): 13 s (75 k-points, spin-polarised) and 13 s (7×7×7 k-mesh) on 4 vCPUs (AMD EPYC).", "r²SCAN relaxation (7 atoms, 75 k-points, 6 steps): 11 s on 4 vCPUs (AMD EPYC).", "r²SCAN single point with band energies, 2 runs (7 atoms, 75 k-points): 10 s (bands at 13 k-points) and 16 s (bands at 81 k-points) on 4 vCPUs (AMD EPYC).", "Together these used 5.3 vCPU-minutes."]}}